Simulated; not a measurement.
{"material": "amorphous La₅₀Zr₄₀Hf₁₀ oxide", "nominal_atomic_percent": {"Hf": 3.64, "La": 18.18, "O": 63.64, "Zr": 14.55}, "how_its_cells_were_made": "The learned potential PET-MAD-S 1.6 cooled 6 melts of about 99 atoms (starting temperature 4100 to 4500 K) at 91 to 290 K/ps, with its pressure corrected to DFT's, to 45% of their starting temperature, and then to 300 K in a few ps. VASP, in r²SCAN+rVV10 without spin, then relaxed each glass's atoms and volume at 0 K. Springs kept the hot anions from pairing. So fast a quench leaves more disorder than a real glass has, and the composition may really crystallise or unmix.", "cell": "Number 6 of 6. One cell's values scatter about the glass's.", "atoms_in_the_cell": {"Hf": 4, "La": 18, "O": 63, "Zr": 14}, "structure": {"method": "A learned potential's quench, last relaxed in r²SCAN+rVV10 by our DFT code.", "cubic_cell_side_angstrom": 11.238, "positions_angstrom": {"Hf": [[6.76, 8.77, 8.71], [0.45, 0.44, 5.43], [4.29, 6.51, 0.22], [9.72, 9.4, 11.16]], "La": [[2.65, 9.61, 2.69], [7.61, 5.66, 10.67], [3.22, 10.49, 7.5], [5.57, 4.42, 2.81], [0.65, 4.76, 11.0], [9.72, 10.9, 8.17], [1.07, 0.66, 11.07], [3.56, 2.98, 5.5], [6.45, 8.49, 2.32], [8.08, 9.1, 5.62], [10.78, 7.21, 2.17], [0.55, 8.22, 5.82], [9.76, 11.01, 2.9], [9.1, 3.08, 8.67], [8.86, 2.55, 5.08], [7.33, 1.08, 0.39], [2.88, 6.06, 8.0], [5.95, 0.72, 4.34]], "O": [[7.14, 4.3, 8.83], [10.78, 2.86, 6.78], [0.85, 7.43, 8.34], [10.23, 6.07, 6.53], [3.36, 8.15, 6.6], [5.33, 10.34, 8.98], [1.6, 4.0, 4.41], [0.65, 10.21, 4.15], [3.96, 0.26, 3.49], [8.25, 9.59, 9.92], [0.8, 10.39, 6.96], [11.12, 1.87, 9.34], [9.8, 0.06, 0.65], [4.82, 2.84, 7.86], [11.11, 1.84, 4.02], [3.3, 11.0, 0.68], [6.12, 10.32, 0.82], [4.09, 8.41, 1.06], [8.05, 4.62, 6.16], [5.7, 2.03, 2.06], [10.99, 2.92, 1.16], [7.45, 2.14, 6.99], [4.94, 5.62, 6.92], [7.55, 10.34, 3.72], [2.36, 6.66, 10.56], [11.19, 10.08, 9.82], [1.04, 5.06, 2.1], [2.78, 9.52, 9.67], [8.54, 1.83, 2.8], [8.03, 3.41, 0.32], [2.87, 2.58, 0.31], [0.7, 9.04, 0.93], [6.18, 6.33, 1.18], [9.78, 7.62, 4.33], [5.43, 1.54, 10.17], [3.65, 5.65, 1.84], [4.71, 8.64, 3.95], [8.02, 1.13, 9.37], [2.11, 3.92, 9.37], [8.03, 7.12, 8.85], [9.69, 0.2, 5.67], [10.21, 4.5, 4.22], [7.91, 4.66, 3.24], [10.48, 7.54, 10.5], [4.67, 4.85, 10.3], [5.02, 0.47, 6.5], [6.99, 7.08, 4.53], [8.99, 8.77, 1.68], [9.75, 8.68, 7.25], [1.58, 7.58, 3.38], [10.14, 5.07, 9.35], [5.45, 7.89, 10.06], [6.23, 8.22, 6.85], [3.28, 3.03, 3.02], [2.0, 4.07, 6.96], [9.64, 5.49, 1.04], [7.46, 10.46, 7.5], [4.23, 5.64, 4.43], [1.61, 6.2, 5.64], [1.6, 1.0, 2.16], [5.84, 3.15, 4.98], [2.04, 1.39, 6.32], [2.65, 1.25, 9.05]], "Zr": [[10.0, 6.93, 8.43], [1.24, 8.38, 10.19], [9.18, 3.7, 1.87], [4.0, 2.96, 9.88], [8.66, 5.88, 4.74], [6.27, 4.12, 7.07], [4.93, 7.37, 5.51], [6.25, 0.92, 8.19], [2.41, 5.76, 3.51], [0.31, 4.64, 5.85], [1.1, 2.87, 2.74], [3.79, 1.46, 1.8], [1.36, 2.44, 8.09], [4.56, 9.82, 10.86]]}}, "density": {"method": "The volume that VASP's r²SCAN+rVV10 gave after the learned potential's quench.", "known_error": "It was 4% from the measured density (root mean square) in 45 oxide glasses and dense films.", "g_per_cm3": 6.43}, "thermal_conductivity": {"method": "Calculated by the harmonic theory of Allen and Feldman, in r²SCAN+rVV10 without spin, by our plane-wave PAW DFT code. That relaxed the cell's atoms again at its volume, to 0.003 eV/Å, and found its force constants by perturbation theory, at 500 eV and Γ. They were interpolated to 4×4×4 wavevectors, with the long-ranged forces of the Born charges. A mode's diffusivity sums its couplings to the others by the heat flux, and we gave that sum's delta function a Gaussian's standard deviation of 0.97 meV, which is four spacings of the lower half of the modes. The modes have Bose–Einstein statistics, and the structure is frozen at every temperature. Anharmonicity, the long free paths of sound waves, any electrons' heat and a film's interfaces are left out.", "known_error": "It usually reads low, and it failed its check on films. For about 55 bulk oxide glasses at room temperature, it gave a median 0.8 of the measured value, and 0.65 to 1.1 for eight in ten. About a quarter of those were measured as diffusivities, which we multiplied by our own heat capacities. For 19 oxide and nitride films the median was 0.8 too, but that range was 0.5 to 1.6, and it predicted the changes between one laboratory's films no better than assuming none. In–Zn and In–Ga–Zn oxides read 0.45 to 0.75, and no oxide of Hf or Zr could be checked. Other temperatures are nearly unchecked, and the cold values can be much lower still, as Si₃N₄'s was at 100 K.", "cautions": ["Some of these results are doubtful; see the notes after them."], "at_300_k_w_per_m_k": 0.826, "along_x_y_and_z_at_300_k_w_per_m_k": [0.851, 0.782, 0.847], "by_temperature_w_per_m_k": {"100 K": 0.444, "150 K": 0.6, "200 K": 0.706, "250 K": 0.778, "300 K": 0.826, "400 K": 0.884, "500 K": 0.915, "600 K": 0.933}, "notes_on_the_results": {"cautions": ["In this cell, the Bragg reflections are near or over our limit for a glass, so there may be some crystalline order."]}}, "dielectric_response": {"method": "Perturbation theory in r²SCAN+rVV10 by our DFT code, on a shifted 2×2×2 mesh, with the ions' part from the harmonic modes at Γ. One soft mode can dominate that part in a cell.", "known_error": "These weren't themselves checked against measurements. In 356 oxide cells both constants were a median 2% above those of a method in VASP, whose static constant erred by about 25% against measured oxides. That one was 1.6 to 1.8 times too high for five of nine films with much La or Zr, and only 0.4 to 0.6 of the four highest measured constants, those of Nb₂O₅, SrTa₂O₆, LaLuO₃ and a bismuth borate.", "electronic_dielectric_constant": 4.48, "static_dielectric_constant": 46.0, "mean_born_charges_e": {"Hf": 4.87, "La": 4.23, "O": -2.63, "Zr": 5.03}}, "notes_on_the_results": {"remarks": ["1 of the 6 melts showed Bragg peaks at first, and ended amorphous only when cooled again, faster."]}, "run_times": ["r²SCAN+rVV10 relaxation, perturbation theory with a field and Allen–Feldman sums in our DFT code (99 atoms): 635 s on 16 vCPUs (AMD EPYC)."]}